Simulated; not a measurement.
{"formula": "LuPO4", "space_group": "I4_1/a", "property": "orbital make-up of the electronic states", "method": {"name": "r²SCAN, with Löwdin's projections of the states", "program": "our DFT code", "known_error": "In our tests on 61 crystals, our DFT code and VASP agreed within 0.05 eV on a centre and 1 point on a share nine times in ten, but another choice of orbitals often changes a share by 10 to 60% of itself, and typically moves a centre by 0.1 eV, or by 0.3 for an early metal's d and 0.7 for a metal's p."}, "notes": ["Our DFT code projects the states on free atoms' orbitals, made orthogonal by Löwdin's method, and our own script averages over energy, so counts and shares are approximate.", "A shell's centre is the mean energy of the middle 80% of its filled states, over all its element's atoms, and its marks are the means around their 10% and 90% points. Its count includes its share of the bonds, so a formally empty shell has one too.", "What a shell has below the lowest energy that is counted, as in the 2s bands of N, O and F, is left out, so its count can be short.", "Energies are from the valence-band top, and states are counted down to −12 eV. A shell may have gaps between its marks, so its centre is a mean and needn't be a level. Weight in a distant band can pull a mark far out, and the centre too.", "The shares of the highest filled and the lowest empty state are means over any states that are degenerate with them. Those within 0.3 eV can differ, since a flatter band nearby can outweigh that state.", "The rest of the states lies in shells that aren't named, such as most elements' outer s, or in no orbital, as between the atoms. Most metals' empty p shells aren't projected on, so their neighbours' counts and shares take in part of that weight.", "The d shell of Lu is wide enough to take in part of the neighbours' states, so its weight in the filled states can be too high.", "r²SCAN puts Lu's filled 4f levels too high, so their centre is too shallow.", "These states are calculated without spin–orbit coupling, which would split Lu 4f.", "The remaining notes are on the crystal's structure and ground state.", "A real form can lie above another if it is made at high pressure or temperature. DFT can also misrank two forms, as r²SCAN puts rutile above anatase, and hcp Co above bcc.", "The gap in r²SCAN is typically 20 to 30% too narrow, by our tests."], "structure": {"origin_choice": 2, "cell": {"a": 4.763, "c": 11.003}, "sites": [["Lu", "4a", 0, 0.25, 0.125], ["P", "4b", 0, 0.25, 0.625], ["O", "16f", 0.1295, 0.0065, 0.6994]], "relaxed_in": "r²SCAN", "starting_structure": "a calculated one from the Materials Project"}, "values": {"filled_shells": {"Lu 5d": {"electrons_per_atom": 1.1, "centre_eV": -3.79, "lower_mark_eV": -6.8, "upper_mark_eV": -1.1}, "Lu 4f": {"electrons_per_atom": 14.0, "centre_eV": -2.03, "lower_mark_eV": -2.4, "upper_mark_eV": -1.7}, "P 3p": {"electrons_per_atom": 1.0, "centre_eV": -5.4, "lower_mark_eV": -6.2, "upper_mark_eV": -3.1}, "O 2p": {"electrons_per_atom": 5.0, "centre_eV": -2.87, "lower_mark_eV": -6.3, "upper_mark_eV": -0.4}}, "shares_within_0.3_eV_of_the_valence_band_top_percent": {"O 2p": 95, "Lu 4f": 2, "Lu 5d": 1, "the rest": 1}, "shares_within_0.3_eV_of_the_conduction_band_bottom_percent": {"Lu 5d": 81, "O 2p": 4, "P 3p": 3, "the rest": 11}, "shares_of_the_highest_filled_state_percent": {"O 2p": 95, "Lu 4f": 2, "Lu 5d": 1, "the rest": 1}, "shares_of_the_lowest_empty_state_percent": {"Lu 5d": 77, "O 2p": 3, "P 3p": 3, "the rest": 17}}, "ground_state": {"method": "r²SCAN", "program": "our DFT code", "energy_above_hull_meV_per_atom": 78, "magnetic_order": "none"}, "notes_on_the_results": {"notes": ["The remaining notes are on the crystal's structure and ground state.", "The crystal lies 78 meV per atom above another structure of this formula, a measured one (COD 9013507) in space group I4_1/amd."]}, "run_times": {"this_property": ["Our DFT code, r²SCAN single point with density of states (12 atoms, 6×6×6 k-mesh, 13×13×13 k-mesh for the density of states): 15 s on 16 vCPUs (AMD EPYC)."]}}